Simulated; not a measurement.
{"formula": "Tl2Cu2NpS4", "space_group": "C2/m", "property": "band gap", "method": {"name": "HSE06, without phonons or spin–orbit coupling", "program": "dft", "known_error": "We have no test on such magnets, and in our tests on four magnetic dioxides of actinides HSE06 missed the measured gap by 0.3 eV on average."}, "notes": ["The least direct gap is taken within one spin.", "HSE06's band edges were sought on its k-mesh, at points where the ground state's bands lie at or near their edges, and where its own levels pointed to a narrower gap. So a place that symmetry doesn't fix is usually taken from those bands, and is only rough.", "Spin–orbit coupling, which is left out, splits a partly filled f shell, and may change this gap markedly.", "Coordinates of k are in the reciprocal axes of the conventional cell.", "The remaining notes are on the crystal's structure and ground state.", "A partly filled 5f shell has several states in r²SCAN, and a calculation can end in one that is up to 0.1 eV per atom above the lowest, with another gap and another ranking of the magnetic orders.", "The ground state's moments on neptunium are the spins alone, without the orbital moments that spin–orbit coupling brings. The real moments on neptunium, and their order, may be quite different, or they may vanish.", "r²SCAN puts the filled 5f levels of neptunium too high and the empty ones too low, so the real gap may be much wider than r²SCAN's.", "r²SCAN can choose the wrong magnetic order, or give one to a crystal that really has none."], "caution": "The crystal's structure or ground state is in some doubt; see the notes after the results.", "values": {"band_gap_eV": 1.4, "gap_type": "indirect", "valence_top_at": "Γ", "conduction_bottom_at": "near k = (0, 0.4, 0.5)", "least_direct_gap_eV": 1.77, "least_direct_gap_at": "zone-boundary point k = (1, 0, −0.5)", "band_gap_with_spin_orbit_eV": null}, "structure": {"cell": {"a": 14.276, "b": 3.944, "c": 7.688, "beta": 109.43}, "sites": [["Tl", "4i", 0.1401, 0, 0.5725], ["Cu", "4i", 0.3176, 0, 0.0128], ["Np", "2a", 0, 0, 0], ["S", "4i", 0.1988, 0, 0.1675], ["S", "4i", 0.476, 0, 0.2264]], "relaxed_in": "r²SCAN", "starting_structure": "a calculated one from the Alexandria database"}, "ground_state": {"method": "r²SCAN", "program": "dft", "energy_above_hull_meV_per_atom": 0, "band_gap_eV": 0.52, "band_gap_with_spin_orbit_eV": 0.43, "magnetic_order": "ferromagnetic", "kind_of_order_is_decided_in_this_method": false}, "notes_on_the_results": {"notes": ["Both edges belong to the majority spin.", "HSE06 with spin–orbit coupling isn't set up here for magnets. The change that the coupling makes in r²SCAN would leave a gap of 1.32 eV, but what it does to this partly filled shell there needn't hold in HSE06.", "The remaining notes are on the crystal's structure and ground state.", "The magnetic order is undecided, since the lowest states are too close to rank with confidence.", "The gap depends on the order: in r²SCAN and on the same k-points, another state, with opposed spins and no net moment, has a gap that is 0.05 eV wider."]}, "run_times": {"this_property": ["HSE06 single point with band energies, 2 runs (9 atoms, 36 k-points, bands at 8 k-points, spin-polarised): 3.0 to 6.1 min each on 16 vCPUs.", "PBEsol+U single point, 2 runs (9 atoms, 16 k-points, spin-polarised): 5 to 13 s each on 4 vCPUs (AMD EPYC).", "PBEsol+U search for the lowest filling of the orbitals (9 atoms, 16 k-points, spin-polarised, light settings): 90 s on 4 vCPUs (Intel Xeon).", "Together these used 2.6 vCPU-hours."]}}